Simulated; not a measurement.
{"formula": "YHfZn4", "space_group": "Pmmm", "property": "plasma frequency and Fermi velocity", "method": {"name": "r²SCAN", "program": "The DFT code and BoltzTraP2 26.3.1", "known_error": "In our tests on 28 metals, its plasma frequencies missed the measured ones by 13% in the median and were mostly too high, most of all in the magnets Fe and FeSn, at 1.7 and 2.6 times the measured."}, "notes": ["BoltzTraP2 interpolated the bands from 800 irreducible k-points. The sums over the Fermi surface are at 300 K, without spin–orbit coupling. The plasma frequency is Drude's, unscreened. All electrons are taken to have one mean free path λ, which isn't calculated. Correlations that make electrons heavier are left out."], "values": {"plasma_frequency_eV": 4.49, "rms_fermi_velocity_1e5_m_per_s": 4.62, "resistivity_times_mean_free_path_1e-16_ohm_m2": 12.2, "lowest_plasma_frequency_eV": 3.87, "highest_plasma_frequency_eV": 5.45, "resistivity_times_mean_free_path_along_best_axis_1e-16_ohm_m2": 8.51, "resistivity_times_mean_free_path_along_worst_axis_1e-16_ohm_m2": 16.7}, "structure": {"cell": {"a": 3.293, "b": 4.337, "c": 7.562}, "sites": [["Y", "1a", 0, 0, 0], ["Hf", "1g", 0, 0.5, 0.5], ["Zn", "2s", 0.5, 0, 0.3405], ["Zn", "2t", 0.5, 0.5, 0.1764]], "relaxed_in": "r²SCAN", "starting_structure": "a calculated one from the Alexandria database"}, "ground_state": {"method": "r²SCAN", "program": "dft", "energy_above_hull_meV_per_atom": 48, "magnetic_order": "none"}, "notes_on_the_results": {"notes": ["The plasma frequency is 5.45 eV along a, 3.98 along b and 3.87 along c, with a root mean square of 4.49. On their own k-mesh, these sums have 0.65 states per eV and atom at the Fermi level.", "The resistivity times λ is 8.51 × 10⁻¹⁶ Ω m² along a, 14.7 along b and 16.7 along c, with a harmonic mean of 12.2."]}, "run_times": {"this_property": ["r²SCAN single point with band energies (6 atoms, 392 k-points, bands at 130 k-points): 13 s on 4 vCPUs (AMD EPYC).", "r²SCAN single point with band energies, 4 runs (6 atoms, 392 k-points): from 7 s (bands at 318 k-points) to 10 s (bands at 800 k-points) on 16 vCPUs (AMD EPYC), summing to 33 s.", "BoltzTraP2, band interpolation and Boltzmann transport, 3 runs (6 atoms, 5 bands): from 6 s (130 irreducible k-points) to 7 s (800 irreducible k-points) on 4 vCPUs (Intel Xeon), summing to 19 s.", "Together these used 11 vCPU-minutes."]}}